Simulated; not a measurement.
{"step": "Ni(CH2CHCH2)2* → Ni(CH2CHCH2)(CH2CHCH)* + H*", "covered_by": "Si*, 14 in the cell, or 13.4 a nm²", "face": "δ-Ni₂Si(100)", "about": "Part of a network of reactions for the thermal atomic layer deposition of Ni2Si on itself. The slab was cut from the crystal at rev-vdW-DF2's lattice (a = 5.016, b = 3.715, c = 7.040 Å), and is 6.9 Å thick, with its lowest 44% of atoms held and Ni outermost. In rev-vdW-DF2 it had the lowest surface energy, by only 1 to 3%, of 57 endings of 9 low-index faces that aren't polar, each in its smallest cell, at chemical potentials midway between those of the film's equilibria with its two neighbouring solids. In rev-vdW-DF2's tests of this slab with Cl, CO and an adatom, a finer k-mesh than the energies' moved an energy of adsorption by up to 0.007 eV (0.5%), a wider cell (where the site was the same) by 0.009 eV (0.7%), and more held layers by 0.07 eV (5.0%), where the percentages are of those energies' mean size. The film is taken to be this form of the crystal, though it may grow in another, or be amorphous.", "method": "Plane-wave PAW DFT in our DFT code. rev-vdW-DF2 made the structures and vibrations, from starts that learned potentials proposed, and r²SCAN+rVV10, optB88-vdW and RPBE are single points on those structures. optB88-vdW is close kin to rev-vdW-DF2, so their agreement shows little. RPBE has no dispersion, so it binds large fragments too weakly, to the slab and to each other. A star marks what is adsorbed. Energies are electronic, with no zero-point energy unless they say so. PET-MAD ran with D3 dispersion. The slab is Ni48Si24, with its lowest 32 atoms held, in a cell of 1.05 nm² by 25 Å, with a dipole correction. Its k-mesh is 2×2 shifted for structures and 3×3 for energies, which are extrapolated from a Gaussian smearing of 0.2 eV. Each energy had a search for lower electronic states. rev-vdW-DF2's also tested for a magnet, and the other methods have spin only where it found one. In a bond or a structure the slab's atoms are marked (s) and the layer's (l), and z is from the slab's highest atom under the layer alone. Atoms count as bonded within 1.22 times the sum of their covalent radii plus 0.1 Å, and hollows of different stacking aren't told apart. Wavenumbers are with the slab held still, so by the reduced mass the stretch of a bond to one of its atoms is too low, by up to about half where that atom is much the lighter. The layer is held still too, so the stretch of a heavy atom's bond to one of its light atoms can be several times too low. The layer serves as the surface. Its atoms stay near their places in the lowest arrangement found in which all touch the slab, and none of the slab's moves by over about 1.8 Å. Each energy is taken against that layer alone. Whatever the equation names is added to the whole layer. Whether such a layer would form, or last at a process's temperature, isn't tested here. Each reactant and product is at its lowest found, in a cell of its own with the whole layer.", "the_layer_alone_in_rev-vdW-DF2": {"copies_by_their_bonds": {"Si to 2 Ni": 4, "Si to 3 Ni and 2 Si": 4, "Si to 2 Ni and 1 Si": 2, "Si to 3 Ni and 1 Si": 2, "Si to 1 Ni": 2}, "contacts_of_bonding_length_between_copies": {"Si–Si": 18}}, "search": "The learned potential PET-MAD began 18 scans and 40 guesses with the bonds half made, and refined the lowest. Another search began from a low pose of Ni(CH2CHCH2)2* that DFT had relaxed. DFT tried only the lowest few paths, and a lower one may exist. Moves between sites are taken to be faster than the step.", "known_errors": ["Against 15 barriers of small molecules on Ru, Rh, Ir and NiAl, derived from measurements (three are those of functionals that match molecular beams, one of them RPBE), the mean absolute error was 0.41 eV (46% of the mean size) in rev-vdW-DF2, 0.50 (55%) in r²SCAN+rVV10, 0.35 (39%) in optB88-vdW and 0.16 (18%) in RPBE. On average rev-vdW-DF2 put the 7 from the gas 0.56 eV (77%) too low, the 5 splittings on the surface 0.29 eV (31%) too low and the 3 recombinations 0.28 eV (22%) too high. In rev-vdW-DF2, 29 differences between them of over 0.2 eV (0.87 on average) were 58% off, and 86% had the right sign. So rev-vdW-DF2 missed our pass mark (0.2 eV and 25%, with differences under 50% off and 85% right in sign). RPBE met it. Trends between faces are barely tested. No measured case had a halogen, a precursor or a large ligand, or was on Mo or a silicide.", "In all 26 whole reactions that were checked against tabulated enthalpies (of metal halides, carbonyls and RuO₄), all four methods put the way from the gaseous precursor to the film too far uphill, by a mean 1.6 to 1.9 eV a molecule (47% to 57% of the mean size). Their spread doesn't show this error, and how it's shared among the steps is unknown.", "That check is of clean faces. Among spectators only two values were checked, water's binding among O on Ru and CO's barrier to burning among O on Rh (with 0.44 of a layer, against the measured 0.5), and the mean absolute error was 0.18 eV (20% of the mean size) in rev-vdW-DF2, 0.33 (37%) in r²SCAN+rVV10, 0.18 (21%) in optB88-vdW and 0.27 (30%) in RPBE. These are too few for a pass.", "A lower arrangement may exist. A fragment that is no step's reactant has seldom had such a start.", "Of 161 random states and tops on covered faces, a search twice as long from another seed found one lower by over 0.1 eV for 29 (18%), by 1.12 eV at most, and only a higher one for 25. It found one for 1 of the 2 that had none.", "In 14 random cases with no spin in the narrower cells, VASP's r²SCAN+rVV10 gave the saddles' heights over their two ends within 0.008 eV of this program's on average (1.0% of their mean size), and 0.04 eV at worst."], "outcome": "The top is a saddle that was converged on DFT's forces, with a negative curvature along its mode. DFT relaxations from its two sides gave the structures before and after it. Those could stop at 0.05 eV/Å, so either may be a shelf and no true minimum.", "top_above_the_reactants_eV": {"covered": {"rev-vdW-DF2": 1.28, "r²SCAN+rVV10": 1.41, "optB88-vdW": 1.26, "RPBE": 1.36, "range": "0.15 eV, 11% of their mean size (0.15 eV without RPBE)"}, "clean": {"rev-vdW-DF2": 0.75, "r²SCAN+rVV10": 0.75, "optB88-vdW": 0.83, "RPBE": 0.82}}, "top_above_the_free_molecule_eV": {"covered": {"rev-vdW-DF2": -1.65, "r²SCAN+rVV10": -2.11, "optB88-vdW": -1.59, "RPBE": -0.46, "range": "1.65 eV, 114% of their mean size (0.52 eV without RPBE)", "signs": "agree"}, "clean": {"rev-vdW-DF2": -2.29, "r²SCAN+rVV10": -2.61, "optB88-vdW": -2.1, "RPBE": -0.55}}, "rise_of_the_top_from_the_clean_face_eV": {"rev-vdW-DF2": 0.65, "r²SCAN+rVV10": 0.51, "optB88-vdW": 0.51, "RPBE": 0.09, "range": "0.56 eV, 127% of their mean size (0.14 eV without RPBE)", "signs": "agree"}, "rates": {"about": "By transition-state theory, at kT/h over the highest in free energy of the top and the two sides, with no tunnelling, diffusion or count of equivalent paths. Where two fragments meet, a constant is per site, and is to be multiplied by both coverages. The adsorbate's atoms vibrate harmonically on a rigid slab, with imaginary modes and those under 50 cm⁻¹ raised to that, which understates the entropy of what is loosely bound. They leave out the layer's own vibrations and the entropy of its arrangements. The products apart have no energy here, so no rise to them is counted.", "°C": [200, 300, 400], "forward": {"rev-vdW-DF2_zero_point_change_to_the_top_eV": -0.19, "rev-vdW-DF2_prefactor_over_the_top_at_300_°C_per_s": "7.0e+12", "log10_rate_constant_per_s": {"rev-vdW-DF2": [1.2, 3.3, 4.8], "r²SCAN+rVV10": [-0.1, 2.2, 3.8], "optB88-vdW": [1.4, 3.5, 4.9], "RPBE": [0.3, 2.6, 4.2], "range": [1.5, 1.3, 1.1], "range_without_RPBE": [1.5, 1.3, 1.1]}}, "from_the_gas": {"about": "Of an ideal gas that is trapped at every collision, and then either leaves or takes this step, on 15 sites a nm².", "collisions_per_site_and_s_at_10_Pa": [6800.0, 6200.0, 5700.0], "log10_chance_per_collision": {"rev-vdW-DF2": [0.0, 0.0, 0.0], "r²SCAN+rVV10": [0.0, 0.0, 0.0], "optB88-vdW": [0.0, 0.0, 0.0], "RPBE": [-0.1, -0.3, -0.8], "range": [0.1, 0.3, 0.8], "range_without_RPBE": [0.0, 0.0, 0.0]}}}, "in_rev-vdW-DF2": {"apart": {"Ni(CH2CHCH2)2*": "Ni to 2 Si; C to 1 Si (×2)", "H*": "H to 1 Si"}, "along_the_path": {"before": {"eV_against_the_top_on_the_structures_mesh": -1.28, "parting_C15–H17_Å": 1.1, "bonded": "Ni to 2 Si; C to 1 Si (×2)"}, "top": {"eV_against_the_top_on_the_structures_mesh": 0.0, "parting_C15–H17_Å": 1.63, "bonded": "Ni to 2 Si; C to 1 Si (×2); H to 1 Si"}, "after": {"eV_against_the_top_on_the_structures_mesh": -0.3, "parting_C15–H17_Å": 2.5, "bonded": "Ni to 2 Si; C to 1 Si (×2); H to 1 Si"}}, "at_the_top": {"bonds_to_the_slab_Å": {"Ni1–Si(l)": [2.24, 2.27], "C7–Si(l)": [1.92], "C15–Si(l)": [1.85], "H17–Si(l)": [1.62]}, "own_bonds_Å": {"Ni1–C2": 2.04, "Ni1–C5": 2.14, "C2–C5": 1.4, "C5–C7": 1.51, "Ni1–C10": 2.09, "C10–C13": 1.4, "C13–C15": 1.43}, "bader_charge_e": -1.86, "bader_charges_e": {"Ni1": 0.1, "C2": -0.13, "C5": -0.08, "C7": -0.62, "C10": -0.14, "C13": -0.04, "C15": -0.8}, "work_function_eV": {"the_layer_alone": 4.92, "with_it": 4.03}, "wavenumbers_cm-1": "865i 53 66 94 123 169 197 200 221 257 312 316 327 378 381 401 559 610 661 684 692 713 839 860 872 878 914 929 971 1001 1099 1132 1161 1178 1222 1234 1276 1359 1384 1387 1477 1479 2920 2969 2975 3000 3013 3017 3030 3085 3099", "structure_Å": "Ni1 0.00 0.00 3.60; C2 1.45 -0.21 5.03; H3 2.22 0.56 4.93; H4 0.92 -0.23 5.98; C5 1.53 -1.36 4.23; H6 0.91 -2.22 4.52; C7 2.70 -1.72 3.34; H8 3.12 -2.69 3.65; H9 3.50 -0.96 3.43; C10 -1.04 1.33 4.83; H11 -0.37 2.11 5.21; H12 -1.35 0.58 5.57; C13 -1.89 1.61 3.76; H14 -2.68 0.88 3.53; C15 -1.86 2.78 2.94; H16 -1.39 3.67 3.40; H17 -0.52 2.63 2.01; Si(l) -1.36 -1.22 2.24; Si(l) 0.60 -0.02 1.44; Si(l) 2.21 -1.75 1.49; Si(l) -2.97 3.11 1.50; Si(l) 0.18 3.02 0.60"}}, "notes": ["Ni(CH2CHCH2)2* is bound differently on the clean face (Ni to 3 Ni and 2 Si; C to 1 Ni (×4); C to 2 Ni; H to 1 Ni), so the two faces' values are of unlike states.", "The two faces' tops are bound in unlike ways, so their difference includes a change of path."], "doubts": ["Some of these results are doubtful; see the notes after them."], "notes_on_the_results": {"doubts": ["Ni(CH2CHCH2)2* moves an atom of the slab or the layer by 0.91 Å, so it doesn't simply lie on the face as that was cut.", "H* moves an atom of the slab or the layer by 0.86 Å, so it doesn't simply lie on the face as that was cut.", "The top moves an atom of the slab or the layer by 0.82 Å, so it doesn't simply lie on the face as that was cut."]}, "run_times": ["a search for a fragment's layers with the learned potential PET-MAD (97 atoms): 3,870 s on 16 vCPUs (AMD EPYC).", "anneals by molecular dynamics, and relaxations with a learned potential, and not DFT (86 atoms): 100 s on one shared H100.", "relaxations with a learned potential, and not DFT (86 atoms): 1 s on one shared H100.", "rev-vdW-DF2 relaxation of a slab in our DFT code, 5 runs (86 atoms): 56 to 140 s each on 16 vCPUs (AMD EPYC, Intel Xeon).", "rev-vdW-DF2 single point on a slab in our DFT code, with a search for lower electronic states, 4 runs (86 to 103 atoms): 45 to 583 s each on 16 vCPUs (AMD EPYC, Intel Xeon).", "a search for a fragment's poses with the learned potential PET-MAD (103 atoms): 1,787 s on 16 vCPUs (AMD EPYC).", "a search for a step's saddles with the learned potential PET-MAD, 2 runs (103 atoms): 1,710 to 6,021 s each on 16 vCPUs (AMD EPYC, Intel Xeon).", "rev-vdW-DF2 search for a saddle and its ends in our DFT code, with the learned potential PET-MAD choosing the steps, 2 runs (103 atoms): 560 to 1,956 s each on 16 vCPUs (AMD EPYC, Intel Xeon).", "r²SCAN+rVV10 single point on a slab in our DFT code, with a search for lower electronic states, 2 runs (86 to 103 atoms): 115 to 281 s each on 16 vCPUs (AMD EPYC, Intel Xeon).", "optB88-vdW single point on a slab in our DFT code, with a search for lower electronic states, 2 runs (86 to 103 atoms): 66 to 85 s each on 16 vCPUs (Intel Xeon).", "RPBE single point on a slab in our DFT code, with a search for lower electronic states, 2 runs (86 to 103 atoms): 38 to 58 s each on 16 vCPUs (AMD EPYC).", "rev-vdW-DF2 force constants of an adsorbate by finite differences in our DFT code, 3 runs (103 atoms): 593 to 1,377 s each on 16 vCPUs (AMD EPYC, Intel Xeon)."]}